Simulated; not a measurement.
{"formula": "Cu3Ga2Cr12Se24", "space_group": "I-4m2", "property": "relaxed structure and formation energy", "method": {"name": "r²SCAN", "program": "dft", "known_error": "On magnetic metals in our tests, it missed measured formation enthalpies by 0.08 eV per atom and volumes by 2% on average. Its competing phases and elements may have used any of our builds. Put on one zero, their energies agreed within 0.13 meV per atom in nine of ten, but about one magnetic run in fifty ended in another state."}, "notes": ["A learned potential took the relaxation's first steps, and DFT finished it. No distortion of lower symmetry was looked for, except any that an order of spins or orbitals brings, so the crystal may be unstable against one.", "The hull is built from a list of measured and predicted phases of these elements, in the same method. Most of those were relaxed by a learned potential and then loosely by DFT, which in a few left the potential's cell as it was.", "In our tests the cohesive energies of 22 transition metals missed by 0.4 eV per atom on average, and a compound carries its elements' errors in proportion.", "The states at the Fermi level are averaged over about 0.1 eV.", "A label such as Cu1 counts that element's sites, in the structure's order.", "Our list of phases has no other structure of this formula, so none was compared.", "Without a U, r²SCAN can turn an insulating sulfide or selenide with moments into a metal, as r²SCAN did GaV₄S₈ in our tests, though most such metals had no gap in HSE06 either.", "r²SCAN can give a metal moments that are too large, or that the real one lacks, and can choose the wrong order."], "structure": {"cell": {"a": 7.386, "c": 31.263}, "sites": [["Cu", "2a", 0, 0, 0], ["Cu", "4f", 0, 0.5, 0.0825], ["Ga", "4e", 0, 0, 0.3323], ["Cr", "8i", 0.2351, 0, 0.7935], ["Cr", "8i", 0.2426, 0, 0.1256], ["Cr", "8i", 0.2495, 0, 0.4595], ["Se", "8i", 0.2353, 0, 0.539], ["Se", "8i", 0.2348, 0, 0.8737], ["Se", "8i", 0.2373, 0, 0.2058], ["Se", "8i", 0.266, 0, 0.0438], ["Se", "8i", 0.2676, 0, 0.3778], ["Se", "8i", 0.2691, 0, 0.7115]], "relaxed_in": "r²SCAN", "before_relaxation": {"source": "a guess, made by putting other elements into another crystal's structure, and relaxing or resizing it with learned potentials", "space_group": "I-4m2", "cell": {"a": 7.402, "c": 31.373}, "sites": [["Cu", "2a", 0, 0, 0], ["Cu", "4f", 0, 0.5, 0.0822], ["Ga", "4e", 0, 0, 0.3323], ["Cr", "8i", 0.2366, 0, 0.7938], ["Cr", "8i", 0.2432, 0, 0.1256], ["Cr", "8i", 0.2486, 0, 0.4592], ["Se", "8i", 0.2352, 0, 0.5388], ["Se", "8i", 0.2347, 0, 0.8736], ["Se", "8i", 0.2367, 0, 0.2056], ["Se", "8i", 0.2663, 0, 0.0439], ["Se", "8i", 0.2665, 0, 0.3776], ["Se", "8i", 0.2678, 0, 0.7116]]}}, "values": {"formation_energy_eV_per_atom": -0.76, "energy_above_hull_meV_per_atom": 2, "cohesive_energy_eV_per_atom": 3.68, "band_gap_eV": 0.0, "states_at_fermi_level_per_eV_per_atom": 0.31, "unenhanced_sommerfeld_coefficient_mJ_per_K2_per_mol_of_atoms": 0.73, "density_g_per_cm3": 5.55, "volume_Å3_per_atom": 20.8, "magnetic_order": "ferromagnetic", "kind_of_order_is_decided_in_this_method": true, "net_moment_μB_per_formula_unit": 33.37, "dimensions_of_bonding": 3, "is_polar": false, "nearest_neighbours_Å": {"Cu–Se": 2.38, "Ga–Se": 2.41, "Cr–Se": 2.47}, "neighbours": {"Cu1 and Cu2": "4 Se at 2.38 to 2.40 Å [CuSe₄ tetrahedron]", "Ga": "4 Se (2 at 2.41 and 2 at 2.43 Å) [GaSe₄ tetrahedron]", "Cr1, Cr2 and Cr3": "6 Se at 2.47 to 2.60 Å [CrSe₆ octahedron, angles 82 to 94°]", "Se1, Se2 and Se4": "1 Cu at 2.38 to 2.40 Å and 3 Cr at 2.49 to 2.56 Å", "Se3": "3 Cr (2 at 2.47 and 1 at 2.51 Å)", "Se5 and Se6": "1 Ga at 2.41 to 2.43 Å and 3 Cr at 2.56 to 2.60 Å"}, "shortest_distances_of_other_pairs_Å": {"Cr–Cr": 3.47}, "lowest_mixture_of_other_formulas": [{"formula": "CuGaCr4Se8", "space_group": "F-43m", "share_of_atoms": 0.512, "formation_energy_eV_per_atom": -0.79, "structure_is_from": "the Materials Project"}, {"formula": "Cu3GaCr8Se16", "space_group": "R3m", "share_of_atoms": 0.342, "formation_energy_eV_per_atom": -0.748, "structure_is_by_analogy": true}, {"formula": "Cr2Se3", "space_group": "R-3", "share_of_atoms": 0.122, "formation_energy_eV_per_atom": -0.834, "structure_is_from": "the Materials Project"}, {"formula": "Se", "share_of_atoms": 0.024}], "energy_above_that_mixture_meV_per_atom": 2}, "notes_on_the_results": {"notes": ["Through its 4 Se, each Cu shares corners with 12 Cr. Through its 4 Se, Ga shares corners with 12 Cr. Through its 6 Se, Cr1 shares edges with 6 Cr, and corners with 1 Cu and 3 Ga. Through its 6 Se, Cr2 shares edges with 6 Cr, and corners with 3 Cu and 2 Ga. Through its 6 Se, Cr3 shares edges with 6 Cr, and corners with 5 Cu and 1 Ga.", "The formation energy is relative to fcc Cu, α-Ga, antiferromagnetic bcc Cr and trigonal Se.", "The relaxed crystal is itself among the listed phases, one built by analogy with a form of Zn₃Ga₂Cr₁₂Se₂₄."]}, "run_times": {"relaxation_and_ground_state": ["The learned potential PET-OMat, first guess at the structure, which DFT may not use (41 atoms): 9 s on 4 vCPUs (AMD EPYC).", "r²SCAN single point, 43 runs: from 25 s (41 atoms, 64 k-points, spin-polarised, light settings) to 28 min (82 atoms, 100 k-points, spin-polarised) on 16 vCPUs, summing to 2.2 h.", "r²SCAN relaxation, 3 runs (spin-polarised): from 1.9 min (41 atoms, 75 k-points, 5 steps) to 5.8 min (82 atoms, 24 k-points, 5 steps) on 16 vCPUs, summing to 9.7 min.", "r²SCAN single point with band energies, 2 runs (41 atoms, 200 k-points, spin-polarised): 3.5 min (bands at 3 k-points) and 4.3 min (bands at 49 k-points) on 16 vCPUs (Intel Xeon).", "Together these used 39 vCPU-hours."]}}